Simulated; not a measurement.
{"formula": "Y3FeGa3Ge2", "space_group": "P-62m", "property": "electric field gradients and quadrupole couplings", "method": {"name": "r²SCAN", "program": "dft", "known_error": "These runs use the DFT code's usual PAW data, as the ground state did."}, "notes": ["The gradients are for atoms at rest. Vzz is the tensor's principal value of largest size. A coupling is the size of eQVzz/h, for the isotope's tabulated quadrupole moment Q (Stone, IAEA, INDC(NDS)-0833, 2021).", "The gradients are those of the magnetic state, whose order, uneven filling of the orbitals or slight distortion can give a site a gradient or an asymmetry that the structure's symmetry forbids. Where it makes a site's atoms differ, the largest is given. An NQR line leaves out the hyperfine field of that order, which would split it.", "The remaining notes are on the crystal's structure and ground state.", "r²SCAN puts the magnetic metals Cr, Fe and Co too low in energy beside many of their compounds, so one that has been made can seem unstable, most of all where that element is among its competing phases.", "r²SCAN can give a metal moments that are too large, or that the real one lacks, and can choose the wrong order."], "caution": "Some of these results are doubtful; see the notes after them.", "structure": {"cell": {"a": 6.99, "c": 4.133}, "sites": [["Y", "3f", 0.4054, 0, 0], ["Fe", "1a", 0, 0, 0], ["Ga", "3g", 0.7743, 0, 0.5], ["Ge", "2d", "1/3", "2/3", 0.5]], "relaxed_in": "r²SCAN", "starting_structure": "a calculated one from the Alexandria database"}, "values": {"sites": {"Y": {"Vzz_1e21_V_per_m2": -2.31, "asymmetry": 0.01}, "Fe": {"Vzz_1e21_V_per_m2": -1.87, "asymmetry": 0.0}, "Ga": {"Vzz_1e21_V_per_m2": -9.63, "asymmetry": 0.06, "Vzz_axis": "along c", "isotope": "69Ga", "quadrupole_coupling_size_MHz": 39.8, "highest_NQR_line_MHz": 19.9}, "Ge": {"Vzz_1e21_V_per_m2": -9.99, "asymmetry": 0.0, "isotope": "73Ge", "quadrupole_coupling_size_MHz": 47.4, "highest_NQR_line_MHz": 7.89}}}, "ground_state": {"method": "r²SCAN", "program": "dft", "energy_above_hull_meV_per_atom": 60, "magnetic_order": "antiferromagnetic"}, "notes_on_the_results": {"notes": ["By Löwdin's projections in the DFT code, Ga's p orbital along the axis of Vzz holds 0.96 electrons, and the two across it 0.68 each on average. These counts move charge from anions to cations, so they compare only between sites with like neighbours, and to about 0.03 electron. In our tests such counts followed large changes of a gradient, but not always those of about 10%.", "At Y, Fe and Ge, a coarser mesh of k-points may change the gradient by up to a quarter, or by 0.04 × 10²¹ V/m² where it is small.", "The remaining notes are on the crystal's structure and ground state.", "Against the structure on which the magnetic orders were first compared, the lowest one's relaxation shifts atoms by up to 0.04 Å."]}, "run_times": {"this_property": ["r²SCAN single point with electric field gradients (18 atoms, 648 k-points, spin-polarised): 1.7 min on 16 vCPUs (Intel Xeon).", "r²SCAN single point with electric field gradients on a coarser k-mesh as a check (18 atoms, 294 k-points, spin-polarised): 4.1 min on 4 vCPUs (Intel Xeon).", "r²SCAN single point (18 atoms, 135 k-points, spin-polarised): 92 s on 4 vCPUs (AMD EPYC).", "Together these used 50 vCPU-minutes."]}}